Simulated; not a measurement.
{"formula": "Y5AsP4", "space_group": "Immm", "property": "relaxed structure and formation energy", "method": {"name": "r²SCAN", "program": "dft", "known_error": "On compounds other than oxides and halides in our tests, it missed measured formation enthalpies by 0.06 eV per atom and volumes by 1.6% on average. Its competing phases and elements may have used any of our builds. Put on one zero, their energies agreed within 0.13 meV per atom in nine of ten, but about one magnetic run in fifty ended in another state."}, "notes": ["A learned potential took the relaxation's first steps, and DFT finished it. No distortion of lower symmetry was looked for, except any that an order of spins or orbitals brings, so the crystal may be unstable against one.", "The hull is built from a list of measured and predicted phases of these elements, in the same method. Most of those were relaxed by a learned potential and then loosely by DFT, which in a few left the potential's cell as it was.", "In our tests the cohesive energies of 22 transition metals missed by 0.4 eV per atom on average, and a compound carries its elements' errors in proportion.", "The states at the Fermi level are averaged over about 0.1 eV.", "A label such as Y1 counts that element's sites, in the structure's order.", "The formation energy is relative to hcp Y (ferromagnetic in r²SCAN, unlike the real metal; the moments lower that metal by about 40 meV per Y atom), black As (not its usual form) and black P (measured enthalpies usually start from red P or else from white P, which lies higher).", "Our list of phases has no other structure of this formula, so none was compared."], "structure": {"cell": {"a": 4.037, "b": 5.712, "c": 20.196}, "sites": [["Y", "2a", 0, 0, 0], ["Y", "4i", 0, 0, 0.1996], ["Y", "4i", 0, 0, 0.3974], ["As", "2d", 0.5, 0, 0.5], ["P", "4j", 0.5, 0, 0.1003], ["P", "4j", 0.5, 0, 0.2991]], "relaxed_in": "r²SCAN", "before_relaxation": {"source": "a calculated one from the Alexandria database", "space_group": "Immm", "cell": {"a": 4.036, "b": 5.708, "c": 20.183}, "sites": [["Y", "2a", 0, 0, 0], ["Y", "4i", 0, 0, 0.1996], ["Y", "4i", 0, 0, 0.397], ["As", "2d", 0.5, 0, 0.5], ["P", "4j", 0.5, 0, 0.1003], ["P", "4j", 0.5, 0, 0.2989]]}}, "values": {"formation_energy_eV_per_atom": -1.858, "energy_above_hull_meV_per_atom": 3, "cohesive_energy_eV_per_atom": 5.56, "band_gap_eV": 0.0, "states_at_fermi_level_per_eV_per_atom": 0.07, "unenhanced_sommerfeld_coefficient_mJ_per_K2_per_mol_of_atoms": 0.18, "density_g_per_cm3": 4.59, "volume_Å3_per_atom": 23.28, "magnetic_order": "none", "dimensions_of_bonding": 3, "is_polar": false, "nearest_neighbours_Å": {"Y–P": 2.83, "Y–As": 2.86}, "neighbours": {"Y1": "2 As at 2.86 Å and 4 P at 2.86 Å [YAs₂P₄ octahedron]", "Y2": "6 P (4 at 2.85 and 2 at 2.86 Å) [YP₆ octahedron]", "Y3": "4 P (2 at 2.83 and 2 at 2.86 Å) and 2 As at 2.89 Å [YP₄As₂ octahedron]", "As": "6 Y (2 at 2.86 and 4 at 2.89 Å)", "P1": "6 Y (2 at 2.85 and 4 at 2.86 Å)", "P2": "6 Y (2 at 2.83, 2 at 2.85 and 2 at 2.86 Å)"}, "shortest_distances_of_other_pairs_Å": {"Y–Y": 3.99}, "lowest_mixture_of_other_formulas": [{"formula": "YP", "space_group": "Fm-3m", "share_of_atoms": 0.8, "formation_energy_eV_per_atom": -1.872, "structure_is_from": "the Materials Project"}, {"formula": "YAs", "space_group": "Fm-3m", "share_of_atoms": 0.2, "formation_energy_eV_per_atom": -1.816, "structure_is_from": "the Materials Project"}], "energy_above_that_mixture_meV_per_atom": 3}, "notes_on_the_results": {"notes": ["Through their 2 As and 4 P, Y1 and Y3 each share edges with 12 Y, and corners with 6 Y (Y–P/As–Y 178 to 180°). Through its 6 P, Y2 shares edges with 12 Y, and corners with 6 Y (Y–P–Y 179 to 180°).", "No lower state came from starting with parallel spins.", "It has no gap, as the valence and conduction bands overlap, by at least 0.54 eV."]}, "run_times": {"relaxation_and_ground_state": ["The learned potential PET-MAD, first guess at the structure, which DFT may not use (10 atoms): 14 s on 4 vCPUs (AMD EPYC).", "r²SCAN single point, 5 runs (10 atoms): from 9 s (40 k-points, spin-polarised) to 22 s (392 k-points) on 4 vCPUs (AMD EPYC), summing to 82 s.", "r²SCAN relaxation (10 atoms, 160 k-points, 4 steps): 10 s on 16 vCPUs (AMD EPYC).", "r²SCAN single point with band energies, 2 runs (10 atoms, 240 k-points): 9 s (bands at 176 k-points) and 17 s (bands at 535 k-points) on 16 vCPUs (AMD EPYC).", "r²SCAN single point with band energies (10 atoms, 240 k-points, bands at 31 k-points): 15 s on 4 vCPUs (AMD EPYC).", "Together these used 17 vCPU-minutes."]}}